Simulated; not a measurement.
{"formula": "BaLaInO4", "space_group": "P2_1/c", "property": "electric field gradients and quadrupole couplings", "method": {"name": "r²SCAN", "program": "dft", "known_error": "In our tests on 74 crystals, 83 quadrupole couplings of various elements lay typically 10% from the measured ones, and within 25% four times in five, though small ones can be far off."}, "notes": ["The gradients are for atoms at rest. Vzz is the tensor's principal value of largest size. A coupling is the size of eQVzz/h, for the isotope's tabulated quadrupole moment Q (Stone, IAEA, INDC(NDS)-0833, 2021). A site's number counts its element's sites in the structure's order.", "Spin–orbit coupling is left out, which can move the gradients at and beside In. In our tests it moved some heavy elements' by next to nothing, and Bi's in Bi₂Se₃ by over half.", "The remaining notes are on the crystal's structure and ground state.", "The gap in r²SCAN is typically 20 to 30% too narrow, by our tests."], "caution": "Some of these results are doubtful; see the notes after them.", "structure": {"cell": {"a": 9.178, "b": 6.134, "c": 8.33, "beta": 103.15}, "sites": [["Ba", "4e", 0.1443, 0.2494, 0.0277], ["La", "4e", 0.4506, 0.7482, 0.6094], ["In", "4e", 0.1657, 0.7463, 0.2931], ["O", "4e", 0.0116, 0.0122, 0.226], ["O", "4e", 0.1756, 0.6947, 0.0456], ["O", "4e", 0.3518, 0.0001, 0.8676], ["O", "4e", 0.3773, 0.5374, 0.8302]], "relaxed_in": "r²SCAN", "starting_structure": "a guess, made by putting other elements into another crystal's structure, and relaxing or resizing it with learned potentials"}, "values": {"sites": {"Ba": {"Vzz_1e21_V_per_m2": 9.36, "asymmetry": 0.73, "isotope": "137Ba", "quadrupole_coupling_size_MHz": 53.4, "highest_NQR_line_MHz": 29.0}, "La": {"Vzz_1e21_V_per_m2": 11.5, "asymmetry": 0.86, "isotope": "139La", "quadrupole_coupling_size_MHz": 57.3, "highest_NQR_line_MHz": 11.3}, "In": {"Vzz_1e21_V_per_m2": -5.59, "asymmetry": 0.65, "Vzz_axis": "towards a neighbouring O", "isotope": "115In", "quadrupole_coupling_size_MHz": 104, "highest_NQR_line_MHz": 16.8}, "O1": {"Vzz_1e21_V_per_m2": 7.07, "asymmetry": 0.07, "isotope": "17O", "quadrupole_coupling_size_MHz": 4.38, "highest_NQR_line_MHz": 1.31}, "O2": {"Vzz_1e21_V_per_m2": 6.68, "asymmetry": 0.08, "isotope": "17O", "quadrupole_coupling_size_MHz": 4.13, "highest_NQR_line_MHz": 1.24}, "O3": {"Vzz_1e21_V_per_m2": -1.76, "asymmetry": 0.59, "isotope": "17O", "quadrupole_coupling_size_MHz": 1.09, "highest_NQR_line_MHz": 0.309}, "O4": {"Vzz_1e21_V_per_m2": 2.07, "asymmetry": 0.7, "isotope": "17O", "quadrupole_coupling_size_MHz": 1.28, "highest_NQR_line_MHz": 0.355}}}, "ground_state": {"method": "r²SCAN", "program": "dft", "energy_above_hull_meV_per_atom": 0, "magnetic_order": "none"}, "notes_on_the_results": {"notes": ["By Löwdin's projections, In's p orbital along the axis of Vzz holds 0.43 electrons, and the two across it 0.43 each on average. These counts move charge from anions to cations, so they compare only between sites with like neighbours, and to about 0.03 electron. In our tests an imbalance of under 0.2 electron followed the gradient poorly.", "Where the asymmetry is near 1, Vzz's sign and axis say little.", "The remaining notes are on the crystal's structure and ground state.", "Learned potentials relaxed some other structures of this formula and put them higher, and DFT didn't calculate them, so one may still be lower."]}, "run_times": {"this_property": ["r²SCAN single point with electric field gradients (28 atoms, 90 k-points): 26 s on 16 vCPUs (AMD EPYC).", "r²SCAN single point (28 atoms, 90 k-points): 24 s on 16 vCPUs (AMD EPYC).", "Together these used 13 vCPU-minutes."]}}